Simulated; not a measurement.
{"formula": "C22H27Cl2NPb", "space_group": "C2", "property": "relaxed structure and formation energy", "method": {"name": "r²SCAN+rVV10", "program": "dft", "known_error": "On molecular and organic crystals with hydrogen in our tests, none with a Hubbard U, it put 14 formation energies 0.1 eV per atom below their measured enthalpies, and made volumes 5% too small, on average. Its competing phases and elements may have used any of our builds. Put on one zero, their energies agreed within 0.13 meV per atom in nine of ten, but about one magnetic run in fifty ended in another state."}, "notes": ["A learned potential took the relaxation's first steps, and DFT finished it. No distortion of lower symmetry was looked for, except any that an order of spins or orbitals brings, so the crystal may be unstable against one.", "The values with spin–orbit coupling rest on a further run, with no atom moved. All the others leave it out.", "The hull is built from a list of measured and predicted phases of these elements, in the same method. Most of those were relaxed by a learned potential and then loosely by DFT, which in a few left the potential's cell as it was.", "Without spin–orbit coupling, which lowers free atoms of Tl, Pb, Bi and Po, the cohesive energy is too high.", "The formation energy leaves out zero-point energy, which matters with so much hydrogen.", "The cohesive energy is relative to free atoms, and not to free molecules.", "An organic compound can lie far above the hull and still keep, since its bonds change only over high barriers.", "The groups are judged by their atoms' distances, and leave out bonds to metals.", "A label such as H1 counts that element's sites, in the structure's order.", "The formation energy is relative to N₂ molecules, H₂ molecules, fcc Pb, graphite and Cl₂ molecules.", "Our list of phases has no other structure of this formula, so none was compared.", "Without spin–orbit coupling, the gap in r²SCAN+rVV10 of a halide of Tl or Pb is typically about 10% too narrow."], "structure": {"cell": {"a": 14.528, "b": 9.571, "c": 10.268, "beta": 132.03}, "sites": [["N", "2a", 0, 0.0035, 0], ["H", "2b", 0, 0.0463, 0.5], ["H", "4c", -0.0007, 0.157, 0.1469], ["H", "4c", 0.0363, 0.4642, 0.8461], ["H", "4c", 0.0427, 0.8496, 0.901], ["H", "4c", 0.1136, 0.0229, 0.2728], ["H", "4c", 0.1336, 0.1573, 0.1725], ["H", "4c", 0.1235, 0.5422, 0.1411], ["H", "4c", 0.1383, 0.8481, 0.1342], ["H", "4c", 0.1399, 0.2742, 0.8212], ["H", "4c", 0.1575, 0.4336, 0.5206], ["H", "4c", 0.1619, 0.1774, 0.5305], ["H", "4c", 0.1588, 0.9814, 0.0331], ["H", "4c", 0.1702, 0.6647, 0.9125], ["H", "4c", 0.1916, 0.9274, 0.5939], ["Pb", "2b", 0, 0.6836, 0.5], ["C", "2b", 0, 0.1595, 0.5], ["C", "2b", 0, 0.4507, 0.5], ["C", "4c", 0.0666, 0.0922, 0.1601], ["C", "4c", 0.0892, 0.3778, 0.5137], ["C", "4c", 0.0901, 0.2322, 0.5158], ["C", "4c", 0.0921, 0.9136, 0.0184], ["C", "4c", 0.1193, 0.4154, 0.9633], ["C", "4c", 0.1674, 0.7904, 0.7357], ["C", "4c", 0.1679, 0.4593, 0.1281], ["C", "4c", 0.1774, 0.3087, 0.9493], ["C", "4c", 0.2157, 0.7463, 0.9002], ["C", "4c", 0.2262, 0.8959, 0.7214], ["Cl", "4c", 0.1097, 0.6932, 0.3632]], "relaxed_in": "r²SCAN+rVV10", "before_relaxation": {"source": "a measured one from the Crystallography Open Database", "space_group": "C2", "cell": {"a": 14.684, "b": 9.707, "c": 10.376, "beta": 132.48}, "sites": [["N", "2a", 0, 0, 0], ["H", "2b", 0, 0.0678, 0.5], ["H", "4c", 0.0052, 0.1461, 0.1453], ["H", "4c", 0.0521, 0.4596, 0.8716], ["H", "4c", 0.0524, 0.8539, 0.9216], ["H", "4c", 0.1075, 0.0287, 0.2611], ["H", "4c", 0.1258, 0.1455, 0.1715], ["H", "4c", 0.1353, 0.5295, 0.1474], ["H", "4c", 0.1347, 0.855, 0.1283], ["H", "4c", 0.1452, 0.2819, 0.8429], ["H", "4c", 0.148, 0.428, 0.5216], ["H", "4c", 0.1517, 0.1881, 0.531], ["H", "4c", 0.1541, 0.9714, 0.0396], ["H", "4c", 0.1762, 0.6748, 0.9089], ["H", "4c", 0.1894, 0.9146, 0.6006], ["Pb", "2b", 0, 0.6799, 0.5], ["C", "2b", 0, 0.1656, 0.5], ["C", "2b", 0, 0.4517, 0.5], ["C", "4c", 0.0652, 0.0875, 0.1579], ["C", "4c", 0.0884, 0.3793, 0.5141], ["C", "4c", 0.0895, 0.2371, 0.5171], ["C", "4c", 0.0931, 0.9127, 0.0244], ["C", "4c", 0.124, 0.4157, 0.973], ["C", "4c", 0.1646, 0.7873, 0.7307], ["C", "4c", 0.1727, 0.4566, 0.1362], ["C", "4c", 0.1798, 0.31, 0.9559], ["C", "4c", 0.2145, 0.746, 0.8971], ["C", "4c", 0.2214, 0.8896, 0.7132], ["Cl", "4c", 0.1049, 0.6897, 0.3611]]}}, "values": {"formation_energy_eV_per_atom": -0.069, "energy_above_hull_meV_per_atom": 192, "cohesive_energy_eV_per_atom": 4.66, "band_gap_eV": 4.34, "gap_is_direct": false, "least_direct_gap_eV": 4.41, "density_g_per_cm3": 1.83, "volume_Å3_per_atom": 10.0, "magnetic_order": "none", "formation_energy_with_spin_orbit_eV_per_atom": -0.067, "band_gap_with_spin_orbit_eV": 4.31, "least_direct_gap_with_spin_orbit_eV": 4.38, "covalent_groups_of_non_metals_per_formula_unit": {"C4H12N": 1, "C6H5": 3}, "dimensions_of_bonding": 0, "is_polar": true, "nearest_neighbours_Å": {"H–C": 1.08, "C–C": 1.39, "N–C": 1.49, "Pb–C": 2.22, "H–Cl": 2.54}, "neighbours": {"N": "4 C at 1.49 Å", "H1, H2, H3, H4, H5, H6, H7, H8, H9, H10, H11, H12, H13 and H14": "1 C at 1.08 to 1.09 Å", "Pb": "3 C (2 at 2.22 and 1 at 2.23 Å) and 2 Cl at 2.74 Å", "C1, C4, C5, C7, C9, C10, C11 and C12": "1 H at 1.08 to 1.09 Å and 2 C at 1.39 Å (C–C–C 120°)", "C2 and C8": "2 C at 1.39 Å (120° apart) and 1 Pb at 2.22 to 2.23 Å", "C3 and C6": "3 H at 1.09 Å and 1 N at 1.49 Å", "Cl": "1 H at 2.54 Å (bonded to another atom) and 1 Pb at 2.74 Å"}, "lowest_mixture_of_other_formulas": [{"formula": "CH4", "space_group": "I-43m", "share_of_atoms": 0.542, "formation_energy_eV_per_atom": -0.258, "structure_is_from": "the Materials Project"}, {"formula": "C", "share_of_atoms": 0.307}, {"formula": "NH4Cl", "space_group": "P-43m", "share_of_atoms": 0.113, "formation_energy_eV_per_atom": -0.706, "structure_is_from": "the Materials Project"}, {"formula": "PbCl2", "space_group": "Pnma", "share_of_atoms": 0.028, "formation_energy_eV_per_atom": -1.464, "structure_is_from": "the Materials Project"}, {"formula": "Pb", "share_of_atoms": 0.009}], "energy_above_that_mixture_meV_per_atom": 192}, "measured": ["Measured at 100 K: a = 14.684 Å, b = 9.707 Å, c = 10.376 Å and β = 132.48° (Acta Crystallographica E, 2001; COD 2200371). The relaxed volume is 2.8% smaller. In the measured cell, the relaxed fractional coordinates put every atom but H within 0.09 Å of its measured place, and every H within 0.22 Å. A measured place of H is often rough, above all where it was found with X-rays, which hardly see H and put it too near the atom that it is bonded to."], "notes_on_the_results": {"notes": ["The strongest bonds, judged by their lengths, form separate PbC₁₈H₁₅Cl₂ and C₄H₁₂N groups, and the shortest contact between those is H–H at 2.44 Å. That joins two of one kind of part, and not parts of different kinds. Between atoms other than H it is C–C at 3.19 Å.", "No moments survive from a start with parallel spins.", "The band gap is indirect, from the zone-boundary point k = (0.5, 0.5, −0.5) to the zone-boundary point k = (1, 0, 0). The least direct gap lies at the zone-boundary point k = (1, 0, 0). Here k is in the reciprocal axes of the conventional cell."]}, "run_times": {"relaxation_and_ground_state": ["The learned potential PET-MAD, first guess at the structure, which DFT may not use (53 atoms): 25 s on 4 vCPUs (AMD EPYC).", "r²SCAN+rVV10 single point, 2 runs (53 atoms, 16 k-points): 13 s (spin-polarised) and 13 s on 16 vCPUs.", "r²SCAN+rVV10 relaxation, 2 runs (53 atoms): 22 s (72 k-points, 2 steps) and 36 s (16 k-points, 11 steps) on 16 vCPUs (AMD EPYC).", "r²SCAN+rVV10 single point with band energies, 2 runs (53 atoms, 24 k-points): 22 s (bands at 33 k-points) and 23 s (bands at 47 k-points) on 16 vCPUs (AMD EPYC).", "r²SCAN+rVV10+SOC single point with band energies (53 atoms, 16 k-points, bands at 11 k-points): 22 s on 16 vCPUs (AMD EPYC).", "Together these used 42 vCPU-minutes."]}}